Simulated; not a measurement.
{"formula": "Mg5Zn3", "space_group": "C2/m", "property": "optical response and colour of a metal", "method": {"name": "r²SCAN", "program": "dft", "known_error": "In our tests on 21 metals, its reflectance near 633 nm missed the measured one by 4 percentage points in the median, but by 19 to 28 in copper, TiN and AuAl₂, and in an earlier test by 38 in VN."}, "notes": ["The spectrum is that of independent particles, without local fields or spin–orbit coupling. The free electrons' damping isn't calculated, but taken as 0.1 eV. The transitions between bands are smeared by 0.1 eV, and their lifetimes, which would smooth peaks and dips, are left out.", "A reflectance is a flat surface's at normal incidence, and the colour is that of its mirror reflection in daylight. They and ε are means over polarisations. The film is free-standing and has that mean ε, and the sunlight is AM1.5G. The sphere is far smaller than the wavelength, and a value for a range is a mean over photon energy.", "The lowest plasmon is taken as the first energy at which ε₁ rises through zero with an ε₂ under 2, or under 5 if that zero is sharp. The strongest peak of energy loss can lie far higher. Over 8 eV ε₁ often grazes zero, so the plasmon can be many eV wide, and another zero could have counted. Its energy hasn't been tested against measurement."], "caution": "The crystal's structure or ground state is in some doubt; see the notes after the results.", "values": {"unscreened_plasma_energy_of_free_electrons_eV": 6.36, "least_unscreened_plasma_energy_over_polarisations_eV": 6.0, "polarisation_of_plasmon_and_onset": "in the direction in which the crystal conducts best", "lowest_plasmon_eV": 11.64, "interband_onset_eV": null, "reflectance_percent": {"450 nm": 88, "550 nm": 88, "633 nm": 88, "650 nm": 88}, "permittivity_at_633_nm": {"ε1": -33, "ε2": 14}, "interband_ε2": {"0.5 eV": 209, "0.75 eV": 124, "1 eV": 67, "1.25 eV": 40, "1.5 eV": 26, "2 eV": 13, "3 eV": 3.8, "5 eV": 0.98}, "plasmonic_quality_−ε1/ε2_at_633_nm": 2.4, "colour_CIELAB": {"L*": 95, "a*": 0, "b*": 0, "C*": 0}, "sunlight_absorbed_by_an_opaque_piece_percent": 12, "daylight_through_a_10_nm_film_percent": 19, "width_of_hyperbolic_range_eV": 0.0, "absorption_of_a_small_sphere_in_water_um2_per_um3": {"400 to 700 nm": 5.1, "700 to 1350 nm": 1.2}, "mean_interband_ε2_from_800_to_2500_nm": 84}, "structure": {"cell": {"a": 5.352, "b": 15.025, "c": 7.967, "beta": 108.67}, "sites": [["Mg", "4i", 0.25, 0, 0.4996], ["Mg", "8j", 0.1043, 0.3203, 0.7017], ["Mg", "8j", 0.1778, 0.1008, 0.8588], ["Zn", "4g", 0, 0.2505, 0], ["Zn", "4h", 0, 0.1639, 0.5], ["Zn", "4i", 0.3442, 0, 0.1724]], "relaxed_in": "r²SCAN", "starting_structure": "a calculated one from the Alexandria database"}, "ground_state": {"method": "r²SCAN", "program": "dft", "energy_above_hull_meV_per_atom": 45, "magnetic_order": "none"}, "notes_on_the_results": {"notes": ["The free electrons' plasma energy is 6.36 eV (6.9 along a, 6.1 perpendicular to the ab plane and 6.0 along b). The plasmon is given for light polarised in the direction in which the crystal conducts best. With the transitions between bands, the lowest plasmon lies at 11.64 eV, where that polarisation's ε₁ rises through zero and ε₂, with the free electrons' part, is 0.20.", "For light polarised in the direction in which the crystal conducts best, the ε₂ of the transitions between bands is already over 1 at 0.3 eV, the lowest energy that is looked at, so no onset is given. But it falls under 1 higher up. Counting only energies below 5 eV, it stays there longest from 4.49 eV, and that stretch lasts up to 20 eV, as far as is looked. A clear window, in which it stays under 1 just above the plasmon, is looked for only where the plasmon lies under 5 eV.", "At 633 nm, depending on the polarisation, the reflectance runs from 87 to 89%, a contrast of 2 points.", "The absorption of a small sphere of it in water has no strong, clear peak between 0.5 and 5 eV, but rises to 237 μm² per μm³ by 5 eV. The sphere's plasmon needs ε₁ near −3.5 and a small ε₂.", "The remaining notes are on the crystal's structure and ground state.", "Another structure of this formula, one built by analogy with a form of Mg₅Hg₃, in space group P6_3/mcm, lies 13 meV per atom below the crystal."]}, "run_times": {"this_property": ["r²SCAN single point with independent-particle optics (16 atoms, 192 k-points, 177 bands, k·p interpolation between the k-points): 76 s on 16 vCPUs (Intel Xeon)."]}}